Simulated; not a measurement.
{"formula": "Fe17O18", "space_group": "P-1", "property": "a calculation that gave no result", "of": {"calculation": "the electrons' response", "settings": {"functional": "hse06"}}, "method": {"name": "the electrons' response in HSE06, for the crystal as relaxed in r²SCAN+U (U = 2.5 eV on Fe)", "program": "dft"}, "notes": ["The remaining notes are on the crystal's structure and ground state.", "In our tests on oxides, the gap in r²SCAN with a U missed measured ones by 0.5 eV on average, and was about as often too wide as too narrow.", "r²SCAN+U can choose the wrong magnetic order, or give one to a crystal that really has none."], "caution": "The crystal's structure or ground state is in some doubt; see the notes after the results.", "structure": {"cell": {"a": 6.785, "b": 8.057, "c": 8.14, "alpha": 110.88, "beta": 95.08, "gamma": 114.78}, "sites": [["Fe", "1a", 0, 0, 0], ["Fe", "2i", 0.0214, 0.3376, 0.336], ["Fe", "2i", 0.1691, 0.7287, 0.0562], ["Fe", "2i", 0.1808, 0.3973, 0.7178], ["Fe", "2i", 0.1785, 0.0604, 0.3962], ["Fe", "2i", 0.3317, 0.1078, 0.7823], ["Fe", "2i", 0.3343, 0.4488, 0.1171], ["Fe", "2i", 0.3365, 0.7698, 0.4476], ["Fe", "2i", 0.4984, 0.8208, 0.8255], ["O", "2i", 0.0688, 0.8533, 0.5094], ["O", "2i", 0.0878, 0.5505, 0.1999], ["O", "2i", 0.1061, 0.2118, 0.865], ["O", "2i", 0.2271, 0.2209, 0.2378], ["O", "2i", 0.2231, 0.5805, 0.5972], ["O", "2i", 0.2545, 0.907, 0.9201], ["O", "2i", 0.4036, 0.6273, 0.9602], ["O", "2i", 0.4132, 0.311, 0.6561], ["O", "2i", 0.4406, 0.9838, 0.3132]], "relaxed_in": "r²SCAN+U (U = 2.5 eV on Fe)", "starting_structure": "a calculated one from the Materials Project"}, "ground_state": {"method": "r²SCAN+U", "program": "dft", "energy_above_hull_meV_per_atom": 32, "magnetic_order": "antiferromagnetic", "kind_of_order_is_decided_in_this_method": false}, "notes_on_the_results": {"notes": ["It was stopped before it finished.", "The remaining notes are on the crystal's structure and ground state.", "Started from a learned potential's guess instead, DFT relaxes the crystal into another form, with space group P-1 and 10.41 Å³ per atom, which is 6 meV per atom lower, and which the energy above the hull doesn't count.", "The lowest calculated mixture of competing phases rests on the fitted energy of Fe, with which that metal's compounds are usually off by 0.1 eV for each of its atoms, and seldom by over 0.3. Alloys and other metal-rich compounds of Fe are left out in r²SCAN+U, and one of them might lower the mixture."]}, "run_times": {"this_calculation": ["HSE06 single point, unfinished (70 atoms, 12 k-points, spin-polarised): 7.5 h on 16 vCPUs (AMD EPYC)."]}}